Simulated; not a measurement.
{"formula": "GaAlAs2", "space_group": "R3m", "property": "surface energy and band edges", "of": {"face": "(0 0 0 1)", "terminations": ["As, with Al at 0.81 Å beneath it as cut", "Ga, with As at 0.83 Å beneath it as cut"]}, "method": {"name": "r²SCAN on a slab", "program": "dft"}, "notes": ["The cut breaks 7.2 Ga–As (2.46 Å) bonds per nm², for the two new faces together.", "The slab's two sides differ, so its energy and stress are their means, and any pair of numbers is in the order of the terminations.", "The slab is bare and stoichiometric. A learned potential (PET-OMat) chose its cut.", "The remaining notes are on the crystal's structure and ground state.", "The gap in r²SCAN is typically 20 to 30% too narrow, by our tests."], "caution": "Some of these results are doubtful; see the notes after them.", "values": {"mean_surface_energy_J_per_m2": null, "ionisation_energy_eV": null, "electron_affinity_eV": null}, "structure": {"cell": {"a": 4.012, "c": 19.652}, "sites": [["Ga", "3a", 0, 0, 0], ["Al", "3a", 0, 0, 0.4995], ["As", "3a", 0, 0, 0.125], ["As", "3a", 0, 0, 0.6247]], "relaxed_in": "r²SCAN", "starting_structure": "a calculated one from the Materials Project", "slab": {"atoms": 12, "thickness_A": 19.7, "surface_cell": {"a": 4.01, "b": 4.01, "gamma": 120.0}}}, "ground_state": {"method": "r²SCAN", "program": "dft", "energy_above_hull_meV_per_atom": 3, "magnetic_order": "none"}, "notes_on_the_results": {"notes": ["As cut, the slab has an electric field inside, from a polar cut or from charge that passes between its sides, and it wasn't relaxed. Another termination of this face needn't have one. Such a field tilts a slab's levels, and makes its energy depend on its thickness. So its figures are unreliable, and none is given as a value."], "on_the_method": {"known_error": "None applies, since it gives no value."}}, "run_times": {"this_property": ["The learned potential PET-OMat, first guess at the structure, which DFT may not use (4 atoms): 10 s on 4 vCPUs (AMD EPYC).", "The learned potential PET-OMat, screening and relaxations of candidate slabs, 5 runs (at most 128 atoms): from 26 s (1 face) to 2.5 min (12 faces) on 16 vCPUs (AMD EPYC), summing to 5.5 min.", "r²SCAN relaxation in a fixed cell, 4 runs (cell with vacuum): from 25 s (28 atoms, 8 k-points, 4 steps) to 37 s (40 atoms, 9 k-points, 5 steps) on 16 vCPUs (AMD EPYC), summing to 1.9 min.", "r²SCAN single point, 15 runs: from 7 s (4 atoms, 108 k-points) to 1.7 min (4 atoms, 2,450 k-points) on 4 vCPUs (AMD EPYC), summing to 6.7 min.", "r²SCAN single point, 12 runs: from 22 s (40 atoms, 9 k-points, cell with vacuum) to 2.7 min (56 atoms, 56 k-points, cell with vacuum) on 16 vCPUs (AMD EPYC), summing to 10 min.", "r²SCAN single point with band energies, 2 runs (40 atoms, cell with vacuum): 40 s (9 k-points, bands at 20 k-points) and 71 s (10 k-points, bands at 21 k-points) on 16 vCPUs (AMD EPYC).", "r²SCAN single point with band energies, 2 runs (4 atoms, bands at 1 k-point): 4 s (108 k-points) and 5 s (196 k-points) on 4 vCPUs (AMD EPYC).", "HSE06 single point with band energies (4 atoms, 196 k-points, bands at 1 k-point): 49 s on 16 vCPUs (Intel Xeon).", "HSE06 single point, 2 runs (28 atoms, cell with vacuum): 4.0 min (4 k-points) and 6.0 min (6 k-points) on 16 vCPUs (AMD EPYC).", "Together these used 8.5 vCPU-hours.", "These runs were for 7 cuts of its faces together."]}}